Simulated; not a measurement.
{"formula": "CeO2", "space_group": "Fm-3m", "property": "the electronic and static permittivities, Born charges and optical vibrations at Γ", "method": {"name": "the dielectric response, starting from the crystal as relaxed in r²SCAN+D4", "program": "our DFT code", "run_in": "r²SCAN+D4", "as_run": ["Our DFT code calculated the response to a field by perturbation theory in r²SCAN, and the vibrations at Γ from displacements in r²SCAN+D4, for the relaxed crystal."], "by_quantity": ["birefringence: r²SCAN, of the electrons alone, at long wavelengths; in size", "electronic permittivity: r²SCAN", "refractive index: r²SCAN, of the electrons alone, at long wavelengths"], "in_general": "Perturbation theory gives the electronic permittivity and, except in most magnets, the Born charges. Where it can't take the ground state's functional, another stands in. Harmonic vibrations give the ions' part. Against measurements, r²SCAN's electronic permittivity was typically 5% off (HSE06's 2%), at worst 31% high or 66% low, and the top frequency 3%. Across 120 crystals, r²SCAN's static permittivity was typically 4% off below 20, and 21% above. Our DFT code gives the electrons' response and force constants. A repeat uses VASP. Our own scripts take slopes where runs give only forces or Berry phases, impose symmetry and sum rules, find the modes, and apply Gonze and Lee's formulas."}, "notes": ["Our DFT code calculated the response to a field by perturbation theory in r²SCAN, and the vibrations at Γ from displacements in r²SCAN+D4, for the relaxed crystal."], "structure": {"cell": {"a": 5.426}, "sites": [["Ce", "4a", 0, 0, 0], ["O", "8c", 0.25, 0.25, 0.25]], "relaxed_in": "r²SCAN+D4", "starting_structure": "a measured one from the Crystallography Open Database"}, "values": {"electronic_permittivity": "6.91 (in r²SCAN)", "static_permittivity": 28.0, "refractive_index": "2.629 (in r²SCAN)", "birefringence": "0 (in r²SCAN)", "lowest_optical_vibration_at_Γ_in_cm⁻¹": 271, "highest_vibration_at_Γ_without_the_longitudinal_shift_in_cm⁻¹": 439, "highest_vibration_at_Γ_with_the_longitudinal_shift_in_cm⁻¹": 546}, "notes_on_the_results": {"notes": ["Electronic permittivity ε∞, with the ions held: 6.91. Well below the gap and above the vibrations, the mean gives a refractive index of 2.629.", "Born charges in e, as means over directions: Ce +5.73, O −2.87.", "Static permittivity, with the ions free and the cell held: 28.0. The ions' part comes from the vibration at 271 cm⁻¹, whose kinetic energy is 81% O and 19% Ce.", "Optical vibrations at Γ, without the longitudinal shift, in cm⁻¹: 271* (×3), 439 (×3). Those marked * are infrared-active. The lowest one's kinetic energy is 81% O and 19% Ce, and the highest one's 100% O. With the field that a long polar wave brings, the highest frequency in any direction is 546 cm⁻¹, and that vibration's kinetic energy is 81% O and 19% Ce."]}, "run_times": {"this_calculation": ["Our DFT code, r²SCAN+D4 finite-difference Γ-point phonons with their ground state (3 atoms, 7×7×7 k-mesh): 34 s on 4 vCPUs (Intel Xeon).", "Our DFT code, r²SCAN DFPT permittivity and Born charges with their ground state (3 atoms, 7×7×7 k-mesh, 8×8×8 k-mesh for the field's response in a reduced basis): 48 s on 4 vCPUs (Intel Xeon).", "Together these used 5.5 vCPU-minutes."]}}